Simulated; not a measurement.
{"formula": "PrRu3B2", "space_group": "P6/mmm", "property": "relaxed structure and formation energy", "method": {"name": "r²SCAN", "program": "our DFT code", "known_error": "On compounds of trivalent lanthanides with 4f in the core in our tests, it missed measured volumes by 1.5% and five formation enthalpies by 0.1 eV per atom on average. Its competing phases and elements may have used one too. Put on one zero, their energies agreed within 0.13 meV per atom in nine of ten, but about one magnetic run in fifty ended in another state."}, "notes": ["A learned potential took the relaxation's first steps, and DFT finished it. No distortion of lower symmetry was looked for, except any that an order of spins or orbitals brings, so the crystal may be unstable against one.", "The hull is built from a list of measured and predicted phases of these elements, in the same method. Most of those were relaxed by a learned potential and then loosely by DFT, which in a few left the potential's cell as it was.", "The states at the Fermi level are averaged over about 0.1 eV.", "The formation energy is relative to double hcp Pr, hcp Ru and α-rhombohedral B.", "Our list of phases has no other structure of this formula, so none was compared.", "Pr is calculated as trivalent, with its 4f electrons held in the core, so their moment and levels are left out. Its PAW file is pslibrary's, regenerated with an added f projector that was set by agreement with VASP.", "Holding 4f in the core leaves false steps in formation energy from one lanthanide to the next. The energy above the hull mostly cancels these steps. A frozen 4f shell overstates the lanthanides' contraction. In our r²SCAN tests against measured cells, insulators' volumes were typically 2% too large with Pr or Nd and 1 to 2% too small with Dy to Tm, against 0.5% too large with Y, La or Lu."], "structure": {"cell": {"a": 5.555, "c": 3.034}, "sites": [["Pr", "1a", 0, 0, 0], ["Ru", "3g", 0.5, 0, 0.5], ["B", "2c", "1/3", "2/3", 0]], "relaxed_in": "r²SCAN", "before_relaxation": {"source": "a measured one from the Crystallography Open Database", "space_group": "P6/mmm", "cell": {"a": 5.532, "c": 3.015}, "sites": [["Pr", "1a", 0, 0, 0], ["Ru", "3g", 0.5, 0, 0.5], ["B", "2c", "1/3", "2/3", 0]]}}, "values": {"formation_energy_eV_per_atom": -0.421, "energy_above_hull_meV_per_atom": 52, "band_gap_eV": 0.0, "states_at_fermi_level_per_eV_per_atom": 0.61, "unenhanced_sommerfeld_coefficient_mJ_per_K2_per_mol_of_atoms": 1.43, "density_g_per_cm3": 9.54, "volume_Å3_per_atom": 13.51, "magnetic_order_without_4f_moments": "none", "dimensions_of_bonding": 3, "is_polar": false, "nearest_neighbours_Å": {"Ru–B": 2.21, "Pr–Pr": 3.03}, "neighbours": {"Pr": "2 Pr at 3.03 Å, 12 Ru at 3.16 Å and 6 B at 3.21 Å", "Ru": "4 B at 2.21 Å, 6 Ru (4 at 2.78 and 2 at 3.03 Å) and 4 Pr at 3.16 Å", "B": "6 Ru at 2.21 Å and 3 Pr at 3.21 Å"}, "lowest_mixture_of_other_formulas": [{"formula": "PrRu2B2", "space_group": "Fddd", "share_of_atoms": 0.833, "formation_energy_eV_per_atom": -0.567, "structure_is_from": "the Materials Project"}, {"formula": "Ru", "share_of_atoms": 0.167}], "energy_above_that_mixture_meV_per_atom": 52}, "measured": ["Measured at an unlisted temperature: a = 5.532 Å and c = 3.015 Å (Hiebl et al., Inorganic Chemistry, 1980; COD 4331430). The relaxed volume is 1.5% larger.", "Measured: volume 13.32 Å³/atom (diffraction).", "Measured: volume 13.38 Å³/atom (diffraction)."], "notes_on_the_results": {"notes": ["The relaxed crystal is itself among the listed phases, one from the Materials Project, and the Materials Project or the COD lists a sample in its space group.", "No lower state came from starting with parallel or opposed spins."]}, "run_times": {"relaxation_and_ground_state": ["Our DFT code, r²SCAN single point, 9 runs: from 7 s (6 atoms, 588 k-points, light settings) to 23 s (12 atoms, 294 k-points, spin-polarised, light settings) on 4 vCPUs (AMD EPYC), summing to 1.7 min.", "Our DFT code, r²SCAN single point, 3 runs (12 atoms, spin-polarised, light settings): from 11 s (294 k-points) to 16 s (288 k-points) on 16 vCPUs (AMD EPYC), summing to 41 s.", "Our DFT code, r²SCAN relaxation, 2 runs (6 atoms): 15 s (588 k-points, 5 steps) and 15 s (1,296 k-points, 4 steps) on 4 vCPUs (AMD EPYC).", "Our DFT code, r²SCAN single point with band energies (6 atoms, 637 k-points, bands at 228 k-points): 14 s on 4 vCPUs (AMD EPYC).", "Together these used 21 vCPU-minutes."]}}